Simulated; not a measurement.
{"formula": "CrFe2Co", "space_group": "P4/mmm", "property": "electric field gradients and quadrupole couplings", "method": {"name": "r²SCAN", "program": "dft", "known_error": "In our tests on 74 crystals, none a known magnet or with a U, 83 quadrupole couplings lay typically 10% from the measured ones, but small ones can be far off, and in four salts with nearly degenerate d orbitals Fe's Mössbauer splittings were mostly 1.6 to 3 times too large."}, "notes": ["The gradients are for atoms at rest. Vzz is the tensor's principal value of largest size. A coupling is the size of eQVzz/h, for the isotope's tabulated quadrupole moment Q (Stone, IAEA, INDC(NDS)-0833, 2021).", "The gradients are those of the magnetic state, whose order, uneven filling of the orbitals or slight distortion can give a site a gradient or an asymmetry that the structure's symmetry forbids. Where it makes a site's atoms differ, the largest is given. An NQR line leaves out the hyperfine field of that order, which would split it.", "The remaining notes are on the crystal's structure and ground state.", "r²SCAN puts the magnetic metals Cr, Fe and Co too low in energy beside many of their compounds, so one that has been made can seem unstable, most of all where that element is among its competing phases.", "r²SCAN can give a metal moments that are too large, or that the real one lacks, and can choose the wrong order."], "caution": "Some of these results are doubtful; see the notes after them.", "values": {"sites": {"Cr": {"Vzz_1e21_V_per_m2": 0.83, "asymmetry": 0.0, "isotope": "53Cr", "quadrupole_coupling_size_MHz": 3.03, "highest_NQR_line_MHz": 1.51}, "Fe": {"Vzz_1e21_V_per_m2": -2.91, "asymmetry": 0.87}, "Co": {"Vzz_1e21_V_per_m2": 1.31, "asymmetry": 0.0, "Vzz_axis": "along c", "isotope": "59Co", "quadrupole_coupling_size_MHz": 13.3, "highest_NQR_line_MHz": 2.85}}}, "structure": {"cell": {"a": 3.646, "c": 3.525}, "sites": [["Cr", "1a", 0, 0, 0], ["Fe", "2e", 0, 0.5, 0.5], ["Co", "1c", 0.5, 0.5, 0]], "relaxed_in": "r²SCAN", "starting_structure": "a calculated one from the Alexandria database"}, "ground_state": {"method": "r²SCAN", "program": "dft", "energy_above_hull_meV_per_atom": 224, "magnetic_order": "ferrimagnetic"}, "notes_on_the_results": {"notes": ["By Löwdin's projections, Co's d orbitals hold 7.86 electrons, and dxy + dx²−y² − (dxz + dyz)/2 − dz² is +0.10, with z along the axis of Vzz. These counts move charge from anions to cations, so they compare only between sites with like neighbours, and to about 0.03 electron. A positive imbalance makes Vzz more positive, but uneven p orbitals, which aren't counted, often outweigh it.", "At Cr and Fe, a coarser mesh of k-points may change the gradient by up to a quarter, or by 0.04 × 10²¹ V/m² where it is small.", "Where the asymmetry is near 1, Vzz's sign and axis say little."]}, "run_times": {"this_property": ["r²SCAN single point with electric field gradients, 2 runs (4 atoms, spin-polarised): 55 s (8,192 k-points) and 2.1 min (21,296 k-points) on 16 vCPUs (AMD EPYC).", "r²SCAN single point (4 atoms, 4,212 k-points, spin-polarised): 1.9 min on 4 vCPUs (AMD EPYC).", "Together these used 56 vCPU-minutes."]}}